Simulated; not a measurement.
{"case": "B in place of Ge at the interface of GaAs on Ge(001)", "method": "The results below are calculated by density functional theory, and not measured. Each follows the name of its functional. The learned potential PET-MAD relaxed 133 starting structures. From its lowest and displacements of the best, r²SCAN in our DFT code (PAW, 500 eV, Gaussian smearing of 0.1 eV) relaxed 13 to 0.02 eV/Å on a shifted 3×3 k-mesh, and gave the listed sites' values on 7×7. The cell keeps the clean superlattice's size. HSE06, also in our DFT code, ran on the whole cell at r²SCAN's structures. Its value is its difference from r²SCAN on 2×2, added to r²SCAN's. Taking that on 2×2 with another shift instead moves the energies and shifts that are given by up to 0.03 eV. Band edges are the bulk crystal's in the same functional, placed in the cell by the potential at its atoms. For the lower density, only each region's lowest site, and any undistorted rival of a distorted one, were relaxed again by r²SCAN in a wider cell, with spin where they had it and values on 4×4. The meshes leave a change of under about 0.03 eV between the densities unresolved. A site has spin only where a moment is given. Nothing has spin–orbit coupling.", "check_against_measurements": "Eight partition energies, of B, P and As between Si or Ge and SiGe and of Be and Zn at junctions on GaAs and InP, were compared with values worked out from measured concentrations, after scaling to the measured alloy where that differed. r²SCAN had the preferred side right in all eight and missed them by 0.05 eV (root mean square), and HSE06 by 0.07 eV, against 0.12 eV for guessing no preference. Arsenic was tested only against Ge, and the values on Si are means over two ordered alloys, of which that with 25% Ge gave P no preference. No measurement tested the segregation energies to the interface itself, the shifts, the offsets, any interstitial, any other dopant or host, or any other sort of junction.", "numerical_checks": "In 13 cases at such junctions, r²SCAN single points in VASP came within 0.02 eV of our DFT code's for one segregation energy each and any shift, and a finer k-mesh moved those by up to 0.02 eV. A longer search found no lower site for that energy. In eight more, with Li, Na, Cu, Br, Tl, Pb, Sc and Cd, r²SCAN in VASP came within 0.03 eV.", "limits": "This is one ordered interface at 0 K, with one dopant atom in each cell. It has no steps, dislocations, vacancies, clusters or second phases, which can dominate a real sample, and nothing tests whether so much of the dopant would dissolve.", "interface": "Calculated figures here are r²SCAN's, unless another method is named. The cell is a coherent (001) superlattice of 28 Å of Ge and 28 Å of GaAs, in the diamond and zinc-blende structures, at r²SCAN's lattice constant of Ge (a = 5.676 Å). The GaAs is stretched by 0.2% in the plane. Each interface has one plane of Ge and Ga in a chequered pattern, between a plane of Ge and one of As, which keeps it neutral. In r²SCAN the clean cell has a gap of only 0.23 eV on a k-mesh through Γ, so a small shift of the bands can move charge between the layers. The atoms and the period were relaxed in r²SCAN from the ideal lattice's sites. No other arrangement was tried, and there are no dislocations.", "definitions": "The segregation energy is that of the cell with B on the lowest site found at the interface, less that with it on the lowest found in one side's interior, both in place of Ge. It is negative where the dopant prefers the interface, which reaches from about 3.5 Å under the boundary to 3.6 Å over it. The boundary is the height at which Ge, below, meets GaAs. The energies in sites count from that lowest site at the interface. Every cell is neutral and has one dopant, so in an interior too the dopants form a sheet. Its carriers can pass to the other side, 1 to 2 nm away, so that reference isn't a bulk crystal's at a set Fermi level. The shift is the rise that the dopant gives to the bands of GaAs against those of Ge, from the electrostatic potential at each side's deep atoms, followed along its slope to the boundary. Only one of the cell's two interfaces is doped. An offset is the edge of GaAs less that of Ge. B was also tried as an interstitial, with DFT only where the potential put that near the lowest. Sites that replace different atoms are compared at the chemical potentials that the crystals Ge and GaAs set. It wasn't tried in place of Ga or As, where it may lie lower.", "dopant_density_in_1e14_per_cm2": 1.55, "segregation_energy_eV": {"from the interior of Ge": {"r2SCAN": -0.05, "HSE06": -0.05}}, "band_offset_shift_eV": {"r2SCAN": null, "HSE06": null}, "lowest_site_at_the_interface": {"relaxed_in": "r2SCAN", "place": "the second atomic layer of Ge", "sort": "in place of Ge", "height_over_the_boundary_A": -1.4, "neighbours": "1 Ga at 2.14 Å and 3 Ge at 2.14 to 2.16 Å", "replaces_atom": 73}, "band_offsets_eV": {"r2SCAN": {"clean": {"valence": -0.75, "conduction": -0.16}}, "HSE06": {"clean": {"valence": -0.8, "conduction": -0.23}}}, "at_a_lower_density_in_r2SCAN": {"dopant_density_in_1e14_per_cm2": 0.78, "segregation_energy_eV": {"from the interior of Ge": -0.08}, "band_offset_shift_eV": null, "neighbours_at_the_interface": "1 Ga at 2.12 Å and 3 Ge at 2.13 to 2.14 Å"}, "sites": [{"relaxed_in": "r2SCAN", "place": "the interior of Ge", "sort": "in place of Ge", "height_over_the_boundary_A": -15.6, "neighbours": "4 Ge at 2.16 to 2.17 Å", "replaces_atom": 33, "counts_as_the_interface": false, "energy_eV": {"r2SCAN": 0.05, "HSE06": 0.05}}, {"relaxed_in": "r2SCAN", "place": "the seventh atomic layer of Ge", "sort": "in place of Ge", "height_over_the_boundary_A": -8.5, "neighbours": "4 Ge at 2.16 Å", "replaces_atom": 53, "counts_as_the_interface": false, "energy_eV": {"r2SCAN": 0.05}}, {"relaxed_in": "r2SCAN", "place": "the third atomic layer of Ge", "sort": "in place of Ge", "height_over_the_boundary_A": -2.8, "neighbours": "4 Ge at 2.16 to 2.17 Å", "replaces_atom": 69, "counts_as_the_interface": true, "energy_eV": {"r2SCAN": 0.1}, "band_offset_shift_eV": {"r2SCAN": null}}, {"relaxed_in": "r2SCAN", "place": "the second atomic layer of Ge", "sort": "in place of Ge", "height_over_the_boundary_A": -1.4, "neighbours": "1 Ga at 2.14 Å and 3 Ge at 2.14 to 2.16 Å", "replaces_atom": 73, "counts_as_the_interface": true, "energy_eV": {"r2SCAN": 0.0, "HSE06": 0.0}, "band_offset_shift_eV": {"r2SCAN": null, "HSE06": null}}, {"relaxed_in": "r2SCAN", "place": "the first atomic layer of Ge", "sort": "in place of Ge", "height_over_the_boundary_A": 0.0, "neighbours": "2 Ge at 2.16 Å and 2 As at 2.18 Å", "replaces_atom": 79, "counts_as_the_interface": true, "energy_eV": {"r2SCAN": 0.08, "HSE06": 0.08}, "band_offset_shift_eV": {"r2SCAN": null, "HSE06": null}}], "change_in_an_electrons_potential_energy": {"about": "In r²SCAN, with the dopant on that lowest site: the median over the other atoms in slices of 4 Å, against the deep atoms of Ge.", "height_over_the_boundary_A": [-25, -22, -18, -14, -10, -6, -2, 2, 6, 10, 14, 18, 22, 26, 28], "eV": [-0.02, -0.04, -0.03, -0.01, 0.05, 0.2, 0.36, 0.41, 0.32, 0.25, 0.19, 0.13, 0.09, 0.04, 0.0]}, "why_null": ["For r²SCAN's shift, HSE06's shift, the lower density's shift and a shift in sites: the doped cell has a partly filled band or bent bands, so that the shift depends on where it's read."], "structures": {"about": "Cartesian positions in Å, both relaxed in r²SCAN. The doped one has the lowest site at the interface, and began from PET-MAD's relaxed structure. Atoms count from 1.", "cell": [[8.0271, 0.0, 0.0], [0.0, 8.0271, 0.0], [0.0, 0.0, 56.6825]], "boundary_z": 27.61, "clean": ["Ge 1.981 0.001 0.694", "Ge 5.995 4.014 0.694", "Ge 6.045 0.001 0.694", "Ge 2.031 4.014 0.694", "Ge 2.006 2.007 2.114", "Ge 6.020 6.021 2.114", "Ge 2.006 6.021 2.114", "Ge 6.020 2.007 2.114", "Ge 4.013 2.020 3.535", "Ge -0.001 6.034 3.535", "Ge 4.013 6.009 3.535", "Ge -0.001 1.995 3.535", "Ge -0.001 0.001 4.963", "Ge 4.013 4.015 4.963", "Ge 4.013 0.001 4.942", "Ge -0.001 4.015 4.942", "Ge 2.011 0.001 6.373", "Ge 6.024 4.015 6.373", "Ge 6.015 0.001 6.373", "Ge 2.001 4.015 6.373", "Ge 2.006 2.008 7.792", "Ge 6.020 6.022 7.792", "Ge 2.006 6.022 7.792", "Ge 6.020 2.008 7.792", "Ge 4.013 2.010 9.212", "Ge -0.001 6.024 9.212", "Ge 4.013 6.020 9.212", "Ge -0.001 2.007 9.212", "Ge -0.001 0.002 10.633", "Ge 4.013 4.015 10.633", "Ge 4.013 0.002 10.630", "Ge -0.001 4.015 10.630", "Ge 2.006 0.002 12.051", "Ge 6.020 4.015 12.051", "Ge 6.019 0.002 12.051", "Ge 2.005 4.015 12.052", "Ge 2.006 2.009 13.471", "Ge 6.019 6.022 13.471", "Ge 2.006 6.022 13.471", "Ge 6.019 2.009 13.471", "Ge 4.013 2.008 14.891", "Ge -0.001 6.021 14.891", "Ge 4.013 6.023 14.891", "Ge -0.001 2.009 14.891", "Ge -0.001 0.002 16.309", "Ge 4.013 4.015 16.309", "Ge 4.013 0.002 16.312", "Ge -0.001 4.015 16.312", "Ge 2.004 0.002 17.730", "Ge 6.017 4.015 17.730", "Ge 6.021 0.002 17.730", "Ge 2.008 4.015 17.730", "Ge 2.006 2.008 19.150", "Ge 6.019 6.022 19.150", "Ge 2.006 6.022 19.150", "Ge 6.019 2.008 19.150", "Ge 4.013 2.003 20.569", "Ge -0.001 6.017 20.569", "Ge 4.013 6.026 20.569", "Ge -0.001 2.013 20.569", "Ge -0.001 0.001 21.979", "Ge 4.013 4.015 21.979", "Ge 4.012 0.001 22.000", "Ge -0.001 4.015 22.000", "Ge 1.993 0.001 23.407", "Ge 6.007 4.014 23.407", "Ge 6.032 0.001 23.407", "Ge 2.018 4.014 23.407", "Ge 2.006 2.007 24.828", "Ge 6.019 6.021 24.828", "Ge 2.006 6.021 24.828", "Ge 6.019 2.007 24.828", "Ge 4.012 2.032 26.247", "Ge -0.001 6.046 26.247", "Ge 4.012 5.996 26.247", "Ge -0.001 1.982 26.247", "Ga -0.001 0.000 27.627", "Ga 4.013 4.014 27.627", "Ge 4.013 0.000 27.606", "Ge -0.001 4.014 27.606", "As 2.015 0.000 29.082", "As 6.029 4.013 29.082", "As 6.010 0.000 29.082", "As 1.997 4.013 29.082", "Ga 2.006 2.007 30.497", "Ga 6.020 6.020 30.497", "Ga 2.006 6.020 30.497", "Ga 6.019 2.006 30.497", "As 4.013 2.020 31.912", "As -0.001 6.034 31.912", "As 4.013 6.005 31.911", "As -0.001 1.992 31.912", "Ga -0.001 -0.001 33.339", "Ga 4.013 4.013 33.339", "Ga 4.013 -0.001 33.315", "Ga -0.001 4.013 33.315", "As 2.012 -0.001 34.741", "As 6.025 4.013 34.741", "As 6.014 -0.001 34.741", "As 2.001 4.013 34.741", "Ga 2.006 2.006 36.155", "Ga 6.020 6.019 36.155", "Ga 2.006 6.019 36.155", "Ga 6.020 2.006 36.155", "As 4.013 2.007 37.570", "As -0.001 6.021 37.570", "As 4.013 6.017 37.570", "As -0.001 2.004 37.570", "Ga 0.000 -0.001 38.985", "Ga 4.013 4.012 38.985", "Ga 4.013 -0.001 38.982", "Ga 0.000 4.012 38.982", "As 2.007 -0.001 40.398", "As 6.020 4.012 40.398", "As 6.019 -0.001 40.398", "As 2.006 4.012 40.398", "Ga 2.007 2.005 41.812", "Ga 6.020 6.019 41.812", "Ga 2.007 6.019 41.812", "Ga 6.020 2.005 41.812", "As 4.013 2.005 43.226", "As 0.000 6.018 43.226", "As 4.013 6.019 43.226", "As 0.000 2.006 43.226", "Ga 0.000 -0.001 44.639", "Ga 4.013 4.012 44.639", "Ga 4.013 -0.002 44.641", "Ga 0.000 4.012 44.641", "As 2.005 -0.001 46.054", "As 6.019 4.012 46.054", "As 6.022 -0.001 46.054", "As 2.008 4.012 46.054", "Ga 2.007 2.005 47.468", "Ga 6.020 6.019 47.468", "Ga 2.007 6.019 47.468", "Ga 6.020 2.005 47.468", "As 4.013 2.000 48.882", "As 0.000 6.014 48.882", "As 4.013 6.025 48.882", "As 0.000 2.011 48.882", "Ga 0.000 -0.001 50.284", "Ga 4.013 4.013 50.284", "Ga 4.013 -0.001 50.309", "Ga 0.000 4.013 50.309", "As 1.992 -0.001 51.712", "As 6.006 4.013 51.712", "As 6.034 -0.001 51.712", "As 2.021 4.013 51.712", "Ga 2.006 2.006 53.127", "Ga 6.020 6.020 53.127", "Ga 2.006 6.020 53.127", "Ga 6.020 2.006 53.127", "As 4.013 1.998 54.542", "As 0.000 6.011 54.542", "As 4.013 6.029 54.542", "As 0.000 2.016 54.542", "Ga 0.000 0.000 55.997", "Ga 4.013 4.014 55.997", "Ge 4.013 0.000 56.018", "Ge 0.000 4.014 56.018"], "doped": ["Ge 1.980 0.004 0.714", "Ge 5.994 4.017 0.714", "Ge 6.045 0.004 0.714", "Ge 2.031 4.017 0.714", "Ge 2.006 2.010 2.138", "Ge 6.019 6.024 2.138", "Ge 2.006 6.024 2.138", "Ge 6.019 2.010 2.138", "Ge 4.012 2.021 3.565", "Ge -0.001 6.035 3.564", "Ge 4.012 6.011 3.564", "Ge -0.001 1.997 3.564", "Ge -0.002 0.002 4.997", "Ge 4.012 4.016 4.998", "Ge 4.012 0.002 4.978", "Ge -0.002 4.016 4.977", "Ge 2.009 0.001 6.413", "Ge 6.024 4.015 6.413", "Ge 6.015 0.001 6.413", "Ge 2.000 4.015 6.413", "Ge 2.004 2.008 7.837", "Ge 6.019 6.021 7.838", "Ge 2.004 6.021 7.838", "Ge 6.019 2.008 7.837", "Ge 4.012 2.008 9.261", "Ge -0.002 6.022 9.265", "Ge 4.012 6.018 9.262", "Ge -0.002 2.005 9.262", "Ge -0.002 0.001 10.690", "Ge 4.011 4.013 10.688", "Ge 4.011 0.000 10.684", "Ge -0.002 4.012 10.687", "Ge 2.006 -0.001 12.113", "Ge 6.017 4.010 12.114", "Ge 6.016 -0.001 12.113", "Ge 2.005 4.010 12.113", "Ge 2.007 2.005 13.541", "Ge 6.016 6.018 13.535", "Ge 2.005 6.018 13.535", "Ge 6.014 2.004 13.541", "Ge 4.011 2.002 14.975", "Ge -0.003 6.017 14.958", "Ge 4.011 6.017 14.963", "Ge -0.003 2.003 14.961", "Ge -0.003 -0.005 16.381", "Ge 4.010 4.016 16.394", "Ge 4.010 -0.011 16.397", "Ge -0.003 4.011 16.383", "Ge 1.995 -0.012 17.815", "Ge 6.022 4.014 17.814", "Ge 6.025 -0.012 17.815", "Ge 1.998 4.014 17.814", "Ge 2.000 2.001 19.224", "Ge 6.035 6.014 19.250", "Ge 1.985 6.014 19.250", "Ge 6.019 2.001 19.224", "Ge 4.010 1.996 20.637", "Ge -0.004 6.005 20.716", "Ge 4.010 6.016 20.639", "Ge -0.004 2.002 20.646", "Ge -0.004 0.027 22.101", "Ge 4.010 4.008 22.044", "Ge 4.010 -0.008 22.061", "Ge -0.004 3.966 22.126", "Ge 2.019 0.039 23.497", "Ge 5.977 3.955 23.503", "Ge 6.000 0.040 23.497", "Ge 2.042 3.955 23.503", "Ge 2.219 1.995 25.020", "Ge 5.997 6.014 24.848", "Ge 2.025 6.014 24.849", "Ge 5.803 1.995 25.021", "B 4.011 1.969 26.220", "Ge -0.003 6.037 26.234", "Ge 4.011 5.986 26.284", "Ge -0.002 1.980 26.202", "Ga -0.002 0.014 27.613", "Ga 4.012 3.756 27.393", "Ge 4.012 0.194 27.416", "Ge -0.001 3.990 27.596", "As 2.056 0.031 28.983", "As 5.978 3.991 28.976", "As 5.968 0.031 28.982", "As 2.047 3.991 28.977", "Ga 2.004 2.013 30.428", "Ga 5.984 6.022 30.374", "Ga 2.043 6.022 30.374", "Ga 6.023 2.014 30.427", "As 4.014 2.022 31.845", "As 0.000 6.035 31.773", "As 4.014 6.009 31.838", "As 0.000 1.996 31.842", "Ga 0.001 -0.015 33.241", "Ga 4.014 4.016 33.267", "Ga 4.014 0.001 33.243", "Ga 0.001 4.032 33.219", "As 2.007 -0.004 34.666", "As 6.032 4.022 34.666", "As 6.022 -0.004 34.666", "As 1.996 4.022 34.667", "Ga 2.002 2.008 36.077", "Ga 6.023 6.023 36.089", "Ga 2.007 6.023 36.089", "Ga 6.028 2.008 36.077", "As 4.015 2.011 37.496", "As 0.001 6.024 37.512", "As 4.015 6.021 37.508", "As 0.001 2.008 37.508", "Ga 0.001 0.003 38.927", "Ga 4.015 4.013 38.921", "Ga 4.015 0.005 38.919", "Ga 0.001 4.015 38.924", "As 2.010 0.005 40.346", "As 6.021 4.015 40.346", "As 6.020 0.005 40.346", "As 2.009 4.015 40.346", "Ga 2.008 2.010 41.764", "Ga 6.020 6.024 41.761", "Ga 2.009 6.024 41.761", "Ga 6.021 2.010 41.764", "As 4.014 2.010 43.187", "As 0.001 6.024 43.184", "As 4.014 6.025 43.186", "As 0.001 2.011 43.186", "Ga 0.001 0.003 44.601", "Ga 4.014 4.018 44.602", "Ga 4.014 0.004 44.604", "Ga 0.001 4.018 44.603", "As 2.005 0.004 46.026", "As 6.020 4.018 46.026", "As 6.023 0.004 46.026", "As 2.008 4.018 46.026", "Ga 2.007 2.011 47.443", "Ga 6.021 6.025 47.443", "Ga 2.007 6.025 47.443", "Ga 6.021 2.011 47.443", "As 4.014 2.006 48.866", "As 0.000 6.020 48.867", "As 4.014 6.030 48.866", "As 0.000 2.017 48.866", "Ga 0.000 0.005 50.271", "Ga 4.013 4.018 50.271", "Ga 4.013 0.005 50.295", "Ga 0.000 4.018 50.296", "As 1.992 0.005 51.708", "As 6.006 4.018 51.708", "As 6.034 0.005 51.708", "As 2.021 4.018 51.708", "Ga 2.006 2.011 53.126", "Ga 6.020 6.025 53.125", "Ga 2.006 6.025 53.125", "Ga 6.020 2.011 53.126", "As 4.013 2.002 54.550", "As -0.001 6.015 54.550", "As 4.013 6.034 54.550", "As -0.001 2.020 54.550", "Ga -0.001 0.004 56.009", "Ga 4.013 4.018 56.008", "Ge 4.013 0.004 56.030", "Ge -0.001 4.018 56.030"]}, "run_times": ["r²SCAN relaxation in our DFT code, 14 runs (160 atoms): 316 to 775 s each on 16 vCPUs (AMD EPYC).", "search of the dopant's sites with the learned potential PET-MAD (160 atoms): 204 s on 16 vCPUs (Intel Xeon).", "r²SCAN single point in our DFT code, 11 runs (160 atoms): 183 to 704 s each on 32 vCPUs (AMD EPYC).", "HSE06 single point in our DFT code, 8 runs (160 atoms): 139 to 303 s each on 32 vCPUs (AMD EPYC).", "r²SCAN single point in our DFT code, 8 runs (160 atoms): 96 to 191 s each on 16 vCPUs (AMD EPYC).", "r²SCAN relaxation in our DFT code, 3 runs (320 atoms): 435 to 584 s each on 32 vCPUs (AMD EPYC).", "r²SCAN single point in our DFT code, 3 runs (320 atoms): 806 to 973 s each on 60 vCPUs (Intel Xeon).", "r²SCAN band edges of a bulk crystal in our DFT code, 4 runs (2 atoms): 4 to 8 s each on 16 vCPUs (AMD EPYC).", "HSE06 band edges of a bulk crystal in our DFT code, 2 runs (2 atoms): 6 to 7 s each on 16 vCPUs (AMD EPYC)."]}